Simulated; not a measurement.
{"step": "BHBr2* → BHBr* + Br*", "face": "Mo(321)", "about": "Part of a network of reactions for the thermal atomic layer deposition of Mo on itself. The slab was cut from the crystal at rev-vdW-DF2's lattice (a = 3.149 Å), and is 8.2 Å thick, with its lowest 45% of atoms held. It has narrow (110) terraces, between close-packed steps. In rev-vdW-DF2's tests of this slab with Cl, CO and an adatom, a finer k-mesh than the energies' moved an energy of adsorption by up to 0.02 eV (0.9%), a wider cell (where the site was the same) by 0.010 eV (0.5%), and more held layers by 0.007 eV (0.4%), where the percentages are of those energies' mean size.", "method": "Plane-wave PAW DFT in our DFT code. rev-vdW-DF2 made the structures and vibrations, from starts that learned potentials proposed, and r²SCAN+rVV10, optB88-vdW and RPBE are single points on those structures. optB88-vdW is close kin to rev-vdW-DF2, so their agreement shows little, and RPBE has no dispersion, so it binds large fragments too weakly. A star marks what is adsorbed. Each fragment is alone in its cell on a clean face, where a film that grows is crowded and rough. Energies are electronic, with no zero-point energy unless they say so. The slab is Mo66, with its lowest 30 atoms held, in a cell of 1.11 nm² by 25 Å, with a dipole correction. Its k-mesh is 2×2 shifted for structures and 3×3 for energies, which are extrapolated from a Gaussian smearing of 0.2 eV. Each energy had a search for lower electronic states. rev-vdW-DF2's also tested for a magnet, and the other methods have spin only where it found one. Wavenumbers are with the slab held still, so by the reduced mass the stretch of a bond to one of its atoms is too low, by up to about half where that atom is much the lighter. Reactants and products are each at their lowest found, and apart, from runs that aren't among those timed here. Free molecules and solids were relaxed in rev-vdW-DF2 too, in cells and meshes of their own, and each method has one cutoff for them and the slab. Atoms count as bonded within 1.22 times the sum of their covalent radii plus 0.1 Å, and hollows of different stacking aren't told apart.", "search": "The learned potential PET-MAD began 18 scans and 40 guesses with the bonds half made, and refined the lowest, which it also tried at 24 other places. Another learned potential climbed from 32 copies of the lowest tops. DFT tried 2 of the lowest paths, and a lower one may exist. Moves between sites and conformers are taken to be faster than the step. One calculator jumped between all these structures, which is the likely cause of any warning on its trajectory's energy.", "known_errors": ["Against 15 barriers of small molecules on Ru, Rh, Ir and NiAl, derived from measurements (three are those of functionals that match molecular beams, one of them RPBE), the mean absolute error was 0.41 eV (46% of the mean size) in rev-vdW-DF2, 0.50 (55%) in r²SCAN+rVV10, 0.35 (39%) in optB88-vdW and 0.16 (18%) in RPBE. On average rev-vdW-DF2 put the 7 from the gas 0.56 eV (77%) too low, the 5 splittings on the surface 0.29 eV (31%) too low and the 3 recombinations 0.28 eV (22%) too high. In rev-vdW-DF2, 29 differences between them of over 0.2 eV (0.87 on average) were 58% off, and 86% had the right sign. So rev-vdW-DF2 missed our pass mark (0.2 eV and 25%, with differences under 50% off and 85% right in sign). RPBE met it. Trends between faces are barely tested. No measured case had a halogen, a precursor or a large ligand, or was on Mo or a silicide.", "A random 162 steps were searched again on PET-MAD alone, about three times as hard and from another seed. In rev-vdW-DF2 its top was over 0.1 eV lower (about 14% of a typical barrier) in 24, and that much higher in 11. Only 10 of the lower ones were converged saddles that lead to the products, and those were at most 0.5 eV lower.", "As a test of the program alone, VASP made r²SCAN+rVV10 single points on the same structures for 1099 steps of smaller fragments without spin. Its barriers differed from our DFT code's by a mean 0.004 eV (0.6% of their mean size), and by at most 0.03."], "outcome": "The top is a saddle that was converged on DFT's forces, with a negative curvature along its mode. DFT relaxations from its two sides gave the structures before and after it. Those could stop at 0.05 eV/Å, so either may be a shelf and no true minimum.", "top_above_the_reactants_eV": {"rev-vdW-DF2": 0.01, "r²SCAN+rVV10": 0.02, "optB88-vdW": 0.01, "RPBE": 0.03, "range": "0.02 eV, of values near zero (0.01 eV without RPBE)"}, "top_above_the_free_molecule_eV": {"rev-vdW-DF2": -2.85, "r²SCAN+rVV10": -3.15, "optB88-vdW": -2.76, "RPBE": -1.81, "range": "1.34 eV, 51% of their mean size (0.39 eV without RPBE)", "signs": "agree"}, "reaction_energy_eV": {"rev-vdW-DF2": -1.12, "r²SCAN+rVV10": -1.19, "optB88-vdW": -1.12, "RPBE": -1.05, "range": "0.14 eV, 12% of their mean size (0.07 eV without RPBE)", "signs": "agree"}, "rates": {"about": "By transition-state theory, at kT/h over the highest in free energy of the top and the two sides, with no tunnelling, diffusion or count of equivalent paths. Where two fragments meet, a constant is per site, and is to be multiplied by both coverages. The adsorbate's atoms vibrate harmonically on a rigid slab, with imaginary modes and those under 50 cm⁻¹ raised to that, which understates the entropy of what is loosely bound.", "°C": [200, 300, 400], "forward": {"rev-vdW-DF2_zero_point_change_to_the_top_eV": -0.01, "rev-vdW-DF2_prefactor_over_the_top_at_300_°C_per_s": "3.4e+12", "log10_rate_constant_per_s": {"rev-vdW-DF2": [12.6, 12.6, 12.6], "r²SCAN+rVV10": [12.5, 12.5, 12.5], "optB88-vdW": [12.6, 12.6, 12.6], "RPBE": [12.3, 12.4, 12.4], "range": [0.3, 0.2, 0.2], "range_without_RPBE": [0.1, 0.1, 0.1]}}, "backward": {"rev-vdW-DF2_zero_point_change_to_the_top_eV": 0.01, "rev-vdW-DF2_prefactor_over_the_top_at_300_°C_per_s": "1.9e+12", "log10_rate_constant_per_s": {"rev-vdW-DF2": [0.2, 2.3, 3.8], "r²SCAN+rVV10": [-0.7, 1.6, 3.2], "optB88-vdW": [0.2, 2.3, 3.8], "RPBE": [0.6, 2.6, 4.1], "range": [1.3, 1.0, 0.9], "range_without_RPBE": [0.9, 0.7, 0.6]}}, "from_the_gas": {"about": "Of an ideal gas that is trapped at every collision, and then either leaves or takes this step, on 15 sites a nm².", "collisions_per_site_and_s_at_10_Pa": [6200.0, 5600.0, 5200.0], "log10_chance_per_collision": {"rev-vdW-DF2": [0.0, 0.0, 0.0], "r²SCAN+rVV10": [0.0, 0.0, 0.0], "optB88-vdW": [0.0, 0.0, 0.0], "RPBE": [0.0, 0.0, 0.0], "range": [0.0, 0.0, 0.0], "range_without_RPBE": [0.0, 0.0, 0.0]}}}, "in_rev-vdW-DF2": {"apart": {"BHBr2*": "Br to 1 Mo; B to 3 Mo; H to 1 Mo; Br to 2 Mo", "BHBr*": "B to 3 Mo; H to 1 Mo; Br to 2 Mo", "Br*": "Br to 2 Mo"}, "along_the_path": {"before": {"eV_against_the_top_on_the_structures_mesh": -0.01, "parting_B2–Br4_Å": 2.16, "bonded": "Br to 1 Mo; B to 3 Mo; H to 1 Mo; Br to 2 Mo"}, "top": {"eV_against_the_top_on_the_structures_mesh": 0.0, "parting_B2–Br4_Å": 2.35, "bonded": "Br to 1 Mo; B to 3 Mo; H to 1 Mo; Br to 2 Mo"}, "after": {"eV_against_the_top_on_the_structures_mesh": -0.29, "parting_B2–Br4_Å": 3.18, "bonded": "Br to 1 Mo; B to 3 Mo; H to 1 Mo; Br to 3 Mo"}}, "at_the_top": {"bonds_to_the_slab_Å": {"Br1–Mo(s)": [2.76], "B2–Mo(s)": [2.27, 2.27, 2.61], "H3–Mo(s)": [2.02], "Br4–Mo(s)": [2.67, 2.82]}, "own_bonds_Å": {"Br1–B2": 2.03, "B2–H3": 1.26, "B2–Br4": 2.35}, "bader_charge_e": -0.94, "bader_charges_e": {"Br1": -0.47, "B2": 0.52, "H3": -0.54, "Br4": -0.44}, "work_function_eV": {"clean": 4.45, "with_it": 4.4}, "d_band_centre_of_the_bonded_atoms_when_clean_eV": -0.18, "largest_move_of_a_slab_atom_Å": 0.1, "wavenumbers_cm-1": "95i 50 63 69 102 142 212 393 541 745 1064 2072", "structure_Å": "Br1 0.00 0.00 2.75; B2 0.84 -1.34 1.48; H3 1.94 -1.78 1.93; Br4 -0.22 -3.43 1.53; Mo(s) 0.46 0.40 0.06; Mo(s) -0.49 -1.96 -0.68; Mo(s) 2.57 -1.53 0.02; Mo(s) 1.47 -3.93 -0.68"}}, "notes": ["No barrier was sought between the gas and its adsorbed state."], "run_times": ["a search for a fragment's poses with the learned potential PET-MAD (70 atoms): 427 s on 16 vCPUs (Intel Xeon).", "a search for a step's saddles with the learned potential PET-MAD (70 atoms): 665 s on 16 vCPUs (Intel Xeon).", "rev-vdW-DF2 search for a saddle and its ends in our DFT code, with the learned potential PET-MAD choosing the steps, 2 runs (70 atoms): 481 to 752 s each on 16 vCPUs (AMD EPYC).", "rev-vdW-DF2 relaxation of a slab in our DFT code (66 atoms): 29 s on 16 vCPUs (AMD EPYC).", "rev-vdW-DF2 single point on a slab in our DFT code, with a search for lower electronic states, 3 runs (66 to 70 atoms): 16 to 300 s each on 16 vCPUs (AMD EPYC).", "r²SCAN+rVV10 single point on a slab in our DFT code, with a search for lower electronic states, 2 runs (66 to 70 atoms): 117 to 226 s each on 16 vCPUs (AMD EPYC, Intel Xeon).", "optB88-vdW single point on a slab in our DFT code, with a search for lower electronic states, 2 runs (66 to 70 atoms): 36 to 67 s each on 16 vCPUs (AMD EPYC).", "RPBE single point on a slab in our DFT code, with a search for lower electronic states, 2 runs (66 to 70 atoms): 34 to 69 s each on 16 vCPUs (AMD EPYC, Intel Xeon).", "searches for saddles and their ends with a learned potential, and not DFT (70 atoms): 33 s on one shared H100.", "rev-vdW-DF2 force constants of an adsorbate by finite differences in our DFT code (70 atoms): 1,014 s on 16 vCPUs (Intel Xeon)."]}